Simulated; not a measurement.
{"formula": "YVO4", "space_group": "I4_1/amd", "property": "the optical frequencies, with the atoms that move in each", "method": {"name": "lattice dynamics at Γ, starting from the crystal as relaxed in PBE+U (U = 2.4 eV on V)", "program": "our DFT code", "run_in": "PBE+U", "as_run": ["Our DFT code calculated the vibrations at Γ by perturbation theory in PBE+U, for the relaxed crystal."], "in_general": "The harmonic frequencies at the zone centre of the primitive cell are calculated in the ground state's own method and magnetic order, for a metal or an insulator. They leave out the longitudinal shift, anharmonicity and the rest of the zone, so they can't show that a crystal is stable. Against 15 or more crystals' measurements, r²SCAN's and HSE06's highest frequency was typically 2 or 3% off, more if soft. Our DFT code gives the force constants, or VASP the forces on displaced atoms, from which our own scripts take them. The scripts impose the crystal's symmetry and the acoustic sum rule, and find the modes."}, "notes": ["Our DFT code calculated the vibrations at Γ by perturbation theory in PBE+U, for the relaxed crystal."], "values": {"lowest_optical_vibration_at_Γ_in_cm⁻¹": 100, "highest_vibration_at_Γ_without_the_longitudinal_shift_in_cm⁻¹": 876}, "structure": {"origin_choice": 2, "cell": {"a": 7.189, "c": 6.322}, "sites": [["Y", "4a", 0, 0.75, 0.125], ["V", "4b", 0, 0.25, 0.375], ["O", "16h", 0, 0.066, 0.2008]], "relaxed_in": "PBE+U (U = 2.4 eV on V)", "starting_structure": "a measured one from the Crystallography Open Database"}, "notes_on_the_results": {"notes": ["Optical vibrations at Γ in cm⁻¹, each with the element that has the largest share of its kinetic energy: 100 (100% O), 132 (×2, 56% Y), 149 (89% Y), 158 (×2, 79% O), 176 (100% O), 186 (×2, 42% Y), 214 (51% Y), 236 (×2, 47% O), 242 (×2, 85% O), 252 (51% O), 257 (100% O), 301 (×2, 82% O), 339 (100% O), 361 (100% O), 377 (×2, 87% O), 430 (65% O), 436 (100% O), 466 (79% O), 759 (×2, 67% O), 788 (61% O), 797 (67% O), 814 (×2, 70% O), 860 (100% O), 876 (100% O). In a polar crystal these are the transverse frequencies.", "Each element's frequency in cm⁻¹, if one of its atoms moved in every primitive cell, all in step, with the other atoms held, as a root mean square over sites and directions: Y 171, V 496 and O 479. The root mean square of all the frequencies at Γ, with the three acoustic ones as zero, is 446 cm⁻¹."]}, "run_times": {"this_calculation": ["Our DFT code, PBE+U DFPT Γ-point phonons with their ground state (12 atoms, 5×5×5 k-mesh): 43 s on 16 vCPUs (Intel Xeon)."]}}